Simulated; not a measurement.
{"formula": "HfB2O5", "space_group": "P2_1/c", "property": "relaxed structure and ground state", "method": {"name": "BEEF-vdW", "program": "VASP 6.6.1", "in_general": "The crystal is relaxed with density functional theory in VASP, a plane-wave PAW code, using BEEF-vdW, a nonlocal van der Waals functional that was trained on molecules, solids and surfaces, with spin. DFT starts from a learned potential's guess (PET-MAD or PET-OMat) where that lies near the starting structure, and from the starting structure too where the guess goes far. A few collinear magnetic orders are tried wherever a moment survives, and the relaxation keeps the starting symmetry unless such an order lowers it. All this is at 0 K, for perfectly ordered crystals, without zero-point energy, spin–orbit coupling or a Hubbard U. VASP gives the energies, forces and stresses, and our own optimiser moves the atoms and the cell, with the stress corrected for the finite cutoff."}, "structure": {"cell": {"a": 4.425, "b": 6.967, "c": 9.048, "beta": 90.67}, "sites": [["Hf", "4e", 0.001, 0.1123, 0.1705], ["B", "4e", 0.4662, 0.0867, 0.6668], ["B", "4e", 0.4718, 0.7296, 0.5762], ["O", "4e", 0.2126, 0.5895, 0.8203], ["O", "4e", 0.2302, 0.5981, 0.532], ["O", "4e", 0.3064, 0.1549, 0.8085], ["O", "4e", 0.3297, 0.6043, 0.1504], ["O", "4e", 0.3489, 0.2219, 0.5553]], "relaxed_in": "BEEF-vdW", "starting_structure": "a calculated one from the Materials Project", "before_relaxation": {"space_group": "P2_1/c", "cell": {"a": 4.373, "b": 6.889, "c": 8.959, "beta": 90.62}, "sites": [["Hf", "4e", 0.0008, 0.1119, 0.1705], ["B", "4e", 0.464, 0.0869, 0.6668], ["B", "4e", 0.4731, 0.7287, 0.5762], ["O", "4e", 0.2123, 0.5904, 0.8201], ["O", "4e", 0.2306, 0.5965, 0.5317], ["O", "4e", 0.3034, 0.155, 0.8086], ["O", "4e", 0.329, 0.6052, 0.1508], ["O", "4e", 0.3464, 0.2224, 0.5553]]}}, "values": {"volume_Å3_per_atom": 8.72, "density_g_per_cm3": 6.67, "formation_energy_eV_per_atom": -2.769, "band_gap_eV": 4.48, "least_direct_gap_eV": 4.6, "magnetic_order": "none"}, "notes_on_the_results": {"notes": ["Relaxed HfB₂O₅: space group P2_1/c, 32 atoms in the primitive cell, 8.72 Å³ per atom, 6.67 g/cm³", "Neighbours: Hf has 8 O at 2.09 to 2.44 Å [2 more O at 3.27 to 3.36 Å]. B1 and B2 have 4 O at 1.42 to 1.55 Å. O1 and O2 have 1 B at 1.42 to 1.46 Å and 2 Hf at 2.09 to 2.28 Å. O3 has 2 B at 1.52 and 1.55 Å (112° apart) and 2 Hf at 2.31 and 2.44 Å. O4 and O5 have 2 B at 1.47 to 1.48 Å (121 to 125° apart) and 1 Hf at 2.20 Å. The shortest Hf–Hf distance is 3.46 Å.", "Formation energy: −2.769 eV per atom, from hcp Hf (space group P6_3/mmc), α-rhombohedral B (space group R-3m) and O₂ molecules.", "Magnetism: no moments survive from a start with parallel spins.", "Band gap (BEEF-vdW): 4.48 eV, indirect, from the zone-boundary point k = (0.5, 0, 0) to Γ. The least direct gap is 4.60 eV, at a point near k = (0.03, 0.23, −0.1). Here k is in the reciprocal axes of the conventional cell."]}, "run_times": {"this_calculation": ["The learned potential PET-MAD, first guess at the structure, which DFT may not use (32 atoms): 17 s on 4 vCPUs (Intel Xeon).", "VASP, BEEF-vdW single point, 2 runs (32 atoms): 91 s (16 k-points, spin-polarised, light settings) and 2.0 min (72 k-points) on 32 vCPUs (AMD EPYC).", "The learned potential PET-OMat, finite-difference Hessian to precondition DFT's relaxation (32 atoms): 12 s on 4 vCPUs (Intel Xeon).", "VASP, BEEF-vdW relaxation (32 atoms, 16 k-points, 4 steps): 2.9 min on 32 vCPUs (AMD EPYC).", "VASP, BEEF-vdW single point with band energies (32 atoms, 36 k-points, bands at 147 k-points): 5.2 min on 32 vCPUs (AMD EPYC).", "Together these used 6.3 vCPU-hours."]}}